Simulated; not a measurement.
{"formula": "ZrRhSb", "space_group": "F-43m", "property": "Raman spectrum", "method": {"name": "harmonic modes at Γ, from force constants, Born charges and Raman tensors by perturbation theory in r²SCAN, with Placzek's formula for a powder's areas at 532 nm and 300 K, off resonance", "program": "The DFT code, with our own scripts for the modes, their symmetries and their areas", "known_error": "In our tests on 40 insulators, half of 110 measured Raman lines were met within 1.4%, and nine in ten within 7%; the line of largest area was the one that is measured strongest in 8 of 10 crystals (whose spectra we took from memory), and no efficiency was set against a measured one."}, "notes": ["Strongest means of largest area. Widths aren't calculated, and a narrow line may stand taller.", "Only a few kinds of bond are examined in naming a mode's motion, so it may also stretch others.", "The values leave out spin–orbit coupling.", "The remaining notes are on the crystal's structure and ground state.", "The gap in r²SCAN is typically 20 to 30% too narrow, by our tests."], "caution": "Some of these results are doubtful; see the notes after them.", "structure": {"cell": {"a": 6.296}, "sites": [["Zr", "4a", 0, 0, 0], ["Rh", "4c", 0.25, 0.25, 0.25], ["Sb", "4b", 0.5, 0.5, 0.5]], "relaxed_in": "r²SCAN", "starting_structure": "a calculated one from the Materials Project"}, "values": {"lines_allowed_by_symmetry": 2, "strongest_line_cm-1": 207, "strongest_line_percent_of_area": 93, "strongest_line_efficiency_1e-9_per_cm_per_sr": 6200, "total_efficiency_1e-9_per_cm_per_sr": 6600, "lines": [{"frequency_cm-1": 184, "symmetry": "T2", "area_percent_of_strongest": 7, "kinetic_energy_and_motion": "Sb 61%, Zr 21%, Rh 18%; stretches Rh–Sb"}, {"frequency_cm-1": 207, "symmetry": "T2", "area_percent_of_strongest": 100, "kinetic_energy_and_motion": "Zr 50%, Rh 50%"}], "optical_modes_by_where_symmetry_allows_them": {"Raman and infrared": "2T2"}, "mean_electronic_permittivity": 15.08}, "ground_state": {"method": "r²SCAN", "program": "dft", "energy_above_hull_meV_per_atom": 0, "magnetic_order": "none"}, "notes_on_the_results": {"notes": ["With a least direct gap of only 2.19 eV in r²SCAN, the Raman strengths are rough, and in our test a gap of 1.2 eV gave ZnO the wrong strongest line. They grow fast as a gap narrows, so any error in the gap shows in them, and a laser of 2.33 eV that is near the real gap, or above it, gives other strengths, by resonance.", "Polar modes are given at their transverse frequencies, with only the Raman area that is scattered within about 15 cm⁻¹ of those. Their longitudinal and oblique waves scatter at other frequencies, up to 246 cm⁻¹, and are left out of the lines, the total and the shares.", "A separate calculation of its harmonic spectrum, by frozen waves, found no imaginary mode at its own wavevectors."]}, "run_times": {"this_property": ["r²SCAN DFPT Γ-point phonons, permittivity and Born charges with their ground state (3 atoms, 6×6×6 k-mesh, further k-points of its own for the field's response): 19 s on 4 vCPUs (AMD EPYC).", "r²SCAN DFPT Raman tensors and χ⁽²⁾ with their ground state (3 atoms, 5×5×5 k-mesh, 7×7×7 k-mesh for the density and further k-points of its own for the field's response): 26 s on 16 vCPUs (AMD EPYC).", "Together these used 8.2 vCPU-minutes."]}}